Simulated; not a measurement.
{"series": "A free film of polar orthorhombic (Pca2₁) Hf0.5Zr0.5O2 with (111) faces, at its crystal's own lattice, with 4 × (H2O taken up) on each face of the cell", "what_changes": "the thickness", "about": "These values are gathered from the members' own records, and the series may have further members that aren't given here. A pair of members is compared in the methods that have both. The methods disagree on it if two put it in opposite orders, each by more than any stated margin, and it's otherwise too close to tell if one is within that margin. Signs are counted likewise. A percentage is null where the mean size is within the margin. Agreement between methods doesn't show that they're right.", "quantities": [{"quantity": "the film's energy over the compound's usual crystal, against free H2O at 0 K, in meV per cation", "methods_and_checks": ["Single points, in VASP unless another code is named, on r²SCAN+rVV10 structures that the learned potential PET-MAD searched, at 0 K with static nuclei. One-shot HSE06 is HSE06's energy and levels on r²SCAN+rVV10's orbitals, without self-consistency. r²SCAN+rVV10's adsorption energies of water, with no vibrations, against 10 heats measured on oxides' powders: 39% off on average (our mark is 25%), and 10 are too large in size; the changes between them are 59% off (mark 50%), and 26 of 33 go the right way. This missed our marks. r²SCAN+rVV10's adsorption energies of water and ammonia, with no vibrations, against 6 from thermal desorption off single faces of TiO2 and MgO: 24% off on average (our mark is 25%), and 5 are too large in size; the changes between them are 40% off (mark 50%), and 6 of 6 go the right way. This met our marks. r²SCAN+rVV10's surface energies with water, against 7 measured on powders: 62% off on average (our mark is 25%), and 0 are too large in size; the changes between them are 92% off (mark 50%), and 13 of 17 go the right way. This missed our marks. A search with twice the effort, from another seed, found a lower form, by over 0.02 J/m², in 3 of 34 films with an ending or moved ions that keep their phase. The largest gain was 0.09 J/m², or 8% of their mean surface energy. The records give the forms so found, but a film with no such start may have missed as much."], "members": [{"member": "2 layers", "note": "Its faces have over 11 μC/cm² of uncancelled charge. Its polar shift is only rough, and can be off by up to 40% of the crystal's. It's taken from its middle cations' bonded anions alone, as the film is too thin or too rearranged for their whole cages. Some of its molecules are on no cation, and its levels depend on how those are turned, so they aren't compared.", "r²SCAN+rVV10": -154.0, "r²SCAN": -160.1, "PBEsol": -200.8, "LDA": -437.6, "one-shot HSE06": -63.1, "HSE06": -68.2}, {"member": "3 layers", "note": "Its faces have over 11 μC/cm² of uncancelled charge. Some of its molecules are on no cation, and its levels depend on how those are turned, so they aren't compared.", "r²SCAN+rVV10": -76.1, "r²SCAN": -76.1, "PBEsol": -106.1, "LDA": -271.6, "one-shot HSE06": -6.0, "HSE06": -9.3}, {"member": "5 layers", "note": "Its faces have over 11 μC/cm² of uncancelled charge. Some of its molecules are on no cation, and its levels depend on how those are turned, so they aren't compared.", "r²SCAN+rVV10": -11.1, "r²SCAN": -7.5, "PBEsol": -23.8, "LDA": -125.4, "one-shot HSE06": 36.8}, {"member": "8 layers", "note": "Its faces have over 11 μC/cm² of uncancelled charge. Some of its molecules are on no cation, and its levels depend on how those are turned, so they aren't compared.", "r²SCAN+rVV10": 24.1, "r²SCAN": 31.5, "PBEsol": 21.3, "LDA": -46.5, "one-shot HSE06": 63.1}], "agreement": {"margin": 3.0, "all methods": {"on_each_member's_sign": {"agree": 2, "disagree": 2}, "on_each_pair's_order": {"agree": 6, "disagree": 0}}, "r²SCAN against r²SCAN+rVV10": {"on_each_member's_sign": {"agree": 4, "disagree": 0}, "on_each_pair's_order": {"agree": 6, "disagree": 0}, "mean_difference": 1.23, "mean_absolute_difference_as_percent_of_the_mean_size": 6.4, "mean_absolute_difference_in_changes_between_members_as_percent_of_their_mean_size": 7.4}, "PBEsol against r²SCAN+rVV10": {"on_each_member's_sign": {"agree": 4, "disagree": 0}, "on_each_pair's_order": {"agree": 6, "disagree": 0}, "mean_difference": -23.1, "mean_absolute_difference_as_percent_of_the_mean_size": 34.8, "mean_absolute_difference_in_changes_between_members_as_percent_of_their_mean_size": 24.9}, "LDA against r²SCAN+rVV10": {"on_each_member's_sign": {"agree": 3, "disagree": 1}, "on_each_pair's_order": {"agree": 6, "disagree": 0}, "mean_difference": -166.0, "mean_absolute_difference_as_percent_of_the_mean_size": 250.3, "mean_absolute_difference_in_changes_between_members_as_percent_of_their_mean_size": 120.2}, "one-shot HSE06 against r²SCAN+rVV10": {"on_each_member's_sign": {"agree": 3, "disagree": 1}, "on_each_pair's_order": {"agree": 6, "disagree": 0}, "mean_difference": 62.0, "mean_absolute_difference_as_percent_of_the_mean_size": 93.4, "mean_absolute_difference_in_changes_between_members_as_percent_of_their_mean_size": 29.7}, "HSE06 against r²SCAN+rVV10": {"on_each_member's_sign": {"agree": 2, "disagree": 0}, "on_each_pair's_order": {"agree": 1, "disagree": 0}, "mean_difference": 76.3, "mean_absolute_difference_as_percent_of_the_mean_size": 66.3, "mean_absolute_difference_in_changes_between_members_as_percent_of_their_mean_size": 24.4}}}, {"quantity": "the energy of the change from the bare film, against free H2O at 0 K, in eV for each (H2O taken up)", "methods_and_checks": ["Single points, in VASP unless another code is named, on r²SCAN+rVV10 structures that the learned potential PET-MAD searched, at 0 K with static nuclei. One-shot HSE06 is HSE06's energy and levels on r²SCAN+rVV10's orbitals, without self-consistency. r²SCAN+rVV10's adsorption energies of water, with no vibrations, against 10 heats measured on oxides' powders: 39% off on average (our mark is 25%), and 10 are too large in size; the changes between them are 59% off (mark 50%), and 26 of 33 go the right way. This missed our marks. r²SCAN+rVV10's adsorption energies of water and ammonia, with no vibrations, against 6 from thermal desorption off single faces of TiO2 and MgO: 24% off on average (our mark is 25%), and 5 are too large in size; the changes between them are 40% off (mark 50%), and 6 of 6 go the right way. This met our marks. r²SCAN+rVV10's surface energies with water, against 7 measured on powders: 62% off on average (our mark is 25%), and 0 are too large in size; the changes between them are 92% off (mark 50%), and 13 of 17 go the right way. This missed our marks. A search with twice the effort, from another seed, found a lower form, by over 0.02 J/m², in 3 of 34 films with an ending or moved ions that keep their phase. The largest gain was 0.09 J/m², or 8% of their mean surface energy. The records give the forms so found, but a film with no such start may have missed as much."], "members": [{"member": "2 layers", "note": "Its faces have over 11 μC/cm² of uncancelled charge. Its polar shift is only rough, and can be off by up to 40% of the crystal's. It's taken from its middle cations' bonded anions alone, as the film is too thin or too rearranged for their whole cages. Some of its molecules are on no cation, and its levels depend on how those are turned, so they aren't compared.", "r²SCAN+rVV10": -1.276, "r²SCAN": -1.135, "PBEsol": -1.132, "LDA": -1.525, "one-shot HSE06": -0.971, "HSE06": -0.974}, {"member": "3 layers", "note": "Its faces have over 11 μC/cm² of uncancelled charge. Some of its molecules are on no cation, and its levels depend on how those are turned, so they aren't compared.", "r²SCAN+rVV10": -1.3, "r²SCAN": -1.155, "PBEsol": -1.151, "LDA": -1.547, "one-shot HSE06": -0.984, "HSE06": -0.988}, {"member": "5 layers", "note": "Its faces have over 11 μC/cm² of uncancelled charge. Some of its molecules are on no cation, and its levels depend on how those are turned, so they aren't compared.", "r²SCAN+rVV10": -1.302, "r²SCAN": -1.157, "PBEsol": -1.154, "LDA": -1.548, "one-shot HSE06": -0.991}, {"member": "8 layers", "note": "Its faces have over 11 μC/cm² of uncancelled charge. Some of its molecules are on no cation, and its levels depend on how those are turned, so they aren't compared.", "r²SCAN+rVV10": -1.302, "r²SCAN": -1.155, "PBEsol": -1.155, "LDA": -1.552, "one-shot HSE06": -0.985}], "agreement": {"margin": 0.03, "all methods": {"on_each_member's_sign": {"agree": 4, "disagree": 0}, "on_each_pair's_order": {"agree": 0, "disagree": 0, "too_close_to_tell": 6}}, "r²SCAN against r²SCAN+rVV10": {"on_each_member's_sign": {"agree": 4, "disagree": 0}, "on_each_pair's_order": {"agree": 0, "disagree": 0, "too_close_to_tell": 6}, "mean_difference": 0.145, "mean_absolute_difference_as_percent_of_the_mean_size": 11.2, "mean_absolute_difference_in_changes_between_members_as_percent_of_their_mean_size": null}, "PBEsol against r²SCAN+rVV10": {"on_each_member's_sign": {"agree": 4, "disagree": 0}, "on_each_pair's_order": {"agree": 0, "disagree": 0, "too_close_to_tell": 6}, "mean_difference": 0.147, "mean_absolute_difference_as_percent_of_the_mean_size": 11.4, "mean_absolute_difference_in_changes_between_members_as_percent_of_their_mean_size": null}, "LDA against r²SCAN+rVV10": {"on_each_member's_sign": {"agree": 4, "disagree": 0}, "on_each_pair's_order": {"agree": 0, "disagree": 0, "too_close_to_tell": 6}, "mean_difference": -0.248, "mean_absolute_difference_as_percent_of_the_mean_size": 19.2, "mean_absolute_difference_in_changes_between_members_as_percent_of_their_mean_size": null}, "one-shot HSE06 against r²SCAN+rVV10": {"on_each_member's_sign": {"agree": 4, "disagree": 0}, "on_each_pair's_order": {"agree": 0, "disagree": 0, "too_close_to_tell": 6}, "mean_difference": 0.312, "mean_absolute_difference_as_percent_of_the_mean_size": 24.1, "mean_absolute_difference_in_changes_between_members_as_percent_of_their_mean_size": null}, "HSE06 against r²SCAN+rVV10": {"on_each_member's_sign": {"agree": 2, "disagree": 0}, "on_each_pair's_order": {"agree": 0, "disagree": 0, "too_close_to_tell": 1}, "mean_difference": 0.307, "mean_absolute_difference_as_percent_of_the_mean_size": 23.8, "mean_absolute_difference_in_changes_between_members_as_percent_of_their_mean_size": null}}}, {"quantity": "the polar shift in the film's middle, as a percentage of the crystal's", "methods_and_checks": ["Single points, in VASP unless another code is named, on r²SCAN+rVV10 structures that the learned potential PET-MAD searched, at 0 K with static nuclei. One-shot HSE06 is HSE06's energy and levels on r²SCAN+rVV10's orbitals, without self-consistency. It hasn't been checked against measurements. A search with twice the effort, from another seed, found a lower form, by over 0.02 J/m², in 3 of 34 films with an ending or moved ions that keep their phase. The largest gain was 0.09 J/m², or 8% of their mean surface energy. The records give the forms so found, but a film with no such start may have missed as much. With hydrogen on the faces, the levels depend on which of several nearly tied arrangements is lowest. In 33 of our first 94 watered films with several forms, those within 0.1 eV of each other differed by over 0.5 eV in the vacuum's step, and by up to 1.9 eV, or 30% of an ionisation energy."], "members": [{"member": "2 layers", "note": "Its faces have over 11 μC/cm² of uncancelled charge. Its polar shift is only rough, and can be off by up to 40% of the crystal's. It's taken from its middle cations' bonded anions alone, as the film is too thin or too rearranged for their whole cages. Some of its molecules are on no cation, and its levels depend on how those are turned, so they aren't compared."}, {"member": "3 layers", "note": "Its faces have over 11 μC/cm² of uncancelled charge. Some of its molecules are on no cation, and its levels depend on how those are turned, so they aren't compared.", "r²SCAN+rVV10": 74.0}, {"member": "5 layers", "note": "Its faces have over 11 μC/cm² of uncancelled charge. Some of its molecules are on no cation, and its levels depend on how those are turned, so they aren't compared.", "r²SCAN+rVV10": 74.0}, {"member": "8 layers", "note": "Its faces have over 11 μC/cm² of uncancelled charge. Some of its molecules are on no cation, and its levels depend on how those are turned, so they aren't compared.", "r²SCAN+rVV10": 75.0}]}]}